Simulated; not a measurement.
{"formula": "La4N2TeSe2", "space_group": "C2/m", "property": "orbital make-up of the electronic states", "method": {"name": "r²SCAN+rVV10, with Löwdin's projections of the states", "program": "our DFT code", "known_error": "In our tests on 61 crystals, our DFT code and VASP agreed within 0.05 eV on a centre and 1 point on a share nine times in ten, but another choice of orbitals often changes a share by 10 to 60% of itself, and typically moves a centre by 0.1 eV, or by 0.3 for an early metal's d and 0.7 for a metal's p."}, "notes": ["Our DFT code projects the states on free atoms' orbitals, made orthogonal by Löwdin's method, and our own script averages over energy, so counts and shares are approximate.", "A shell's centre is the mean energy of the middle 80% of its filled states, over all its element's atoms, and its marks are the means around their 10% and 90% points. Its count includes its share of the bonds, so a formally empty shell has one too.", "What a shell has below the lowest energy that is counted, as in the 2s bands of N, O and F, is left out, so its count can be short.", "Energies are from the valence-band top, and states are counted down to −12 eV, or −17 for Te 5s. A shell may have gaps between its marks, so its centre is a mean and needn't be a level. Weight in a distant band can pull a mark far out, and the centre too.", "The shares of the highest filled and the lowest empty state are means over any states that are degenerate with them. Those within 0.3 eV can differ, since a flatter band nearby can outweigh that state.", "The rest of the states lies in shells that aren't named, such as most elements' outer s, or in no orbital, as between the atoms. Most metals' empty p shells aren't projected on, so their neighbours' counts and shares take in part of that weight.", "The d shell of La is wide enough to take in part of the neighbours' states, so its weight in the filled states can be too high.", "The f shell of La is empty in the free atom, so its count is mixed in from other states, and its weight in the filled states depends much on the projection.", "r²SCAN puts the empty f levels of La too low, so their share of the lowest empty states can be too high.", "These states are calculated without spin–orbit coupling, which would split Se 4p and Te 5p.", "The remaining notes are on the crystal's structure and ground state.", "The gap in r²SCAN+rVV10 is typically 20 to 30% too narrow, by our tests."], "values": {"filled_shells": {"La 5d": {"electrons_per_atom": 1.7, "centre_eV": -2.31, "lower_mark_eV": -9.3, "upper_mark_eV": -0.7}, "La 4f": {"electrons_per_atom": 0.2, "centre_eV": -0.99, "lower_mark_eV": -4.7, "upper_mark_eV": -0.3}, "N 2p": {"electrons_per_atom": 3.8, "centre_eV": -1.14, "lower_mark_eV": -2.1, "upper_mark_eV": -0.4}, "Te 5s": {"electrons_per_atom": 1.7, "centre_eV": -10.04, "lower_mark_eV": -10.6, "upper_mark_eV": -9.9}, "Te 5p": {"electrons_per_atom": 4.5, "centre_eV": -1.69, "lower_mark_eV": -2.7, "upper_mark_eV": -0.4}, "Se 4p": {"electrons_per_atom": 4.7, "centre_eV": -1.62, "lower_mark_eV": -2.7, "upper_mark_eV": -0.4}}, "shares_within_0.3_eV_of_the_valence_band_top_percent": {"N 2p": 39, "Se 4p": 27, "Te 5p": 15, "La 4f": 8, "La 5d": 7, "the rest": 4}, "shares_within_0.3_eV_of_the_conduction_band_bottom_percent": {"La 5d": 83, "Se 4p": 4, "La 4f": 4, "N 2p": 2, "Te 5p": 1, "the rest": 5}, "shares_of_the_highest_filled_state_percent": {"N 2p": 47, "Te 5p": 26, "La 4f": 10, "La 5d": 8, "Se 4p": 7, "the rest": 3}, "shares_of_the_lowest_empty_state_percent": {"La 5d": 84, "Se 4p": 5, "N 2p": 4, "La 4f": 3, "the rest": 4}}, "structure": {"cell": {"a": 16.632, "b": 4.073, "c": 8.637, "beta": 119.39}, "sites": [["La", "4i", 0.2297, 0, 0.3081], ["La", "4i", 0.474, 0, 0.6875], ["N", "4i", 0.3267, 0, 0.6183], ["Te", "2a", 0, 0, 0], ["Se", "4i", 0.117, 0, 0.6704]], "relaxed_in": "r²SCAN+rVV10", "starting_structure": "a calculated one from the Alexandria database"}, "ground_state": {"method": "r²SCAN+rVV10", "program": "our DFT code", "energy_above_hull_meV_per_atom": 102, "magnetic_order": "none"}, "run_times": {"this_property": ["Our DFT code, r²SCAN+rVV10 single point with density of states (9 atoms, 196 k-points, 1,568-point k-mesh for the density of states): 55 s on 16 vCPUs (AMD EPYC)."]}}